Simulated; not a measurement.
{"formula": "BaEuZnS3", "space_group": "Cmcm", "property": "band gap", "method": {"name": "HSE06, without phonons or spin–orbit coupling", "program": "our DFT code", "known_error": "In our tests on three rock-salt chalcogenides of divalent europium, HSE06's gap was 1 to 1.5 eV narrower than the measured one, and we have no test on its other compounds."}, "notes": ["With divalent europium this gap depends on the code: VASP's is usually about 0.3 eV narrower than our DFT code's.", "HSE06 with spin–orbit coupling isn't set up here for magnets.", "Coordinates of k are in the reciprocal axes of the conventional cell.", "The remaining notes are on the crystal's structure and ground state.", "r²SCAN can make the volume of a compound of divalent Eu 5% too small."], "caution": "The crystal's structure or ground state is in some doubt; see the notes after the results.", "structure": {"cell": {"a": 4.116, "b": 13.557, "c": 10.85}, "sites": [["Ba", "4c", 0, 0.2558, 0.25], ["Eu", "4a", 0, 0, 0], ["Zn", "4c", 0, 0.5361, 0.25], ["S", "4c", 0, 0.9351, 0.25], ["S", "8f", 0, 0.3627, 0.5783]], "relaxed_in": "r²SCAN+rVV10", "starting_structure": "a calculated one from the Open Quantum Materials Database"}, "values": {"band_gap_eV": 1.1, "gap_type": "indirect", "valence_top_at": "Γ", "conduction_bottom_at": "zone-boundary point k = (0, 1, 0)", "least_direct_gap_eV": 1.15, "least_direct_gap_at": "zone-boundary point k = (0, 1, 0)", "band_gap_with_spin_orbit_eV": null}, "ground_state": {"method": "r²SCAN+rVV10", "program": "our DFT code", "energy_above_hull_meV_per_atom": 46, "band_gap_eV": 0.0, "magnetic_order": "antiferromagnetic", "kind_of_order_is_decided_in_this_method": false}, "notes_on_the_results": {"notes": ["The structure was relaxed as a metal's, since r²SCAN+rVV10 leaves it no gap.", "The remaining notes are on the crystal's structure and ground state.", "The magnetic order is undecided, since the lowest states are too close to rank with confidence.", "r²SCAN puts europium's filled 4f states too high, which often closes a gap. In that functional the crystal's electrons nearly fill whole bands, so the real one may well be a semiconductor.", "r²SCAN+rVV10 can choose the wrong magnetic order in a metal."]}, "run_times": {"this_property": ["Our DFT code, HSE06 single point with band energies (12 atoms, 81 k-points, bands at 7 k-points, spin-polarised): 76 s on 16 vCPUs (Intel Xeon)."]}}